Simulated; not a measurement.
{"formula": "BiOBr", "space_group": "P4/nmm", "property": "an insulator's gap by GW with its levels iterated, and r²SCAN's screening held", "method": {"name": "evGW₀, starting from the crystal as relaxed in r²SCAN+rVV10", "program": "VASP 6.6.1; our DFT code", "as_run": ["evGW₀, by VASP on top of our DFT code's G₀W₀, on the structure that r²SCAN+rVV10 relaxed in our DFT code, without spin–orbit coupling or phonons. The levels in G are iterated, while the orbitals and the screening stay r²SCAN's."], "by_quantity": ["band gap, least direct gap: evGW₀"], "in_general": "The quasiparticle levels are put back into the Green's function until they reproduce themselves, while the orbitals and the screening stay r²SCAN's. That suits s and p semiconductors, and fails where r²SCAN's bands are poor. Spin–orbit coupling and phonons are left out. On nine simple solids it missed measured gaps, with phonons' effect removed, by 0.1 eV on average and 0.4 at worst. Our DFT code calculates the first step and VASP the further cycles. Our own scripts extrapolate the first step in plane waves and k-points, add the cycles' change, and interpolate onto denser bands."}, "notes": ["evGW₀, by VASP on top of our DFT code's G₀W₀, on the structure that r²SCAN+rVV10 relaxed in our DFT code, without spin–orbit coupling or phonons. The levels in G are iterated, while the orbitals and the screening stay r²SCAN's.", "Spin–orbit coupling on Bi can narrow the gap by tenths of an eV or more where its p or d states form a band edge, above all a degenerate one."], "structure": {"origin_choice": 2, "cell": {"a": 3.919, "c": 8.161}, "sites": [["Bi", "2c", 0.25, 0.25, 0.1525], ["O", "2a", 0.75, 0.25, 0], ["Br", "2c", 0.25, 0.25, 0.6576]], "relaxed_in": "r²SCAN+rVV10", "starting_structure": "a measured one from the Crystallography Open Database"}, "values": {"band_gap_by_evGW₀_in_eV": 3.68, "least_direct_gap_by_evGW₀_in_eV": 4.03}, "notes_on_the_results": {"notes": ["Band gap by evGW₀: 3.68 eV, indirect, from a point near k = (0.4, 0, 0.5) to Z. The least direct gap is 4.03 eV, at Z. Here k is in the reciprocal axes of the conventional cell.", "Between the two edge states r²SCAN gives a gap of 2.57 eV, one step of GW from it gives 3.53 and evGW₀ gives 3.68.", "One step keeps only the share Z of the correction, 0.78 at the top and 0.82 at the bottom, and iterating the levels restores part of the rest.", "Convergence: the first step is our DFT code's, extrapolated in its k-mesh and basis, with a remainder that is fitted to higher cutoffs in small cells. What the cycles add to it is VASP's, on 16 k-points with the screening cut off at 100 eV. The numerical error is about ±0.12 eV, its largest part from the first step's extrapolations."], "on_the_method": {"caveats": ["The numerical error is about ±0.12 eV, its largest part from the first step's extrapolations."], "uncertainty_of_the_calculation": {"band gap": "0.12 eV"}}}, "run_times": {"this_calculation": ["Our DFT code, G₀W₀@r²SCAN quasiparticle energies with their ground state, 6 runs (6 atoms): from 6 s (4 k-points, 313 bands, 100 eV screening cutoff) to 2.2 min (64 k-points, 313 bands, 100 eV screening cutoff) on 4 vCPUs (AMD EPYC), summing to 5.6 min.", "Our DFT code, r²SCAN+rVV10 single point with band energies (6 atoms, 64 k-points, bands at 6 k-points): 5 s on 4 vCPUs (AMD EPYC)."]}}